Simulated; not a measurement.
{"formula": "CeB4", "space_group": "P4/mbm", "property": "relaxed structure and ground state", "method": {"name": "LDA", "program": "dft", "in_general": "The crystal is relaxed with density functional theory in a plane-wave PAW code, using LDA, the local density approximation, with spin. DFT starts from a learned potential's guess (PET-MAD or PET-OMat) where that lies near the starting structure, and from the starting structure too where the guess goes far. A few collinear magnetic orders are tried wherever a moment survives, and the relaxation keeps the starting symmetry unless such an order lowers it. All this is at 0 K, for perfectly ordered crystals, without zero-point energy, spin–orbit coupling, a Hubbard U or long-range dispersion forces.", "caveats": ["Its PAW files were made for PBE, and in tests two programs' LDA formation energies typically differed by 0.01 eV per atom, and by 0.02 in oxides."]}, "notes": ["Ce's 4f electrons are in the valence. Functionals often place such levels poorly, and we haven't tested LDA on them."], "structure": {"cell": {"a": 7.079, "c": 4.016}, "sites": [["Ce", "4g", 0.187, 0.687, 0], ["B", "4e", 0, 0, 0.2023], ["B", "4h", 0.4121, 0.9121, 0.5], ["B", "8j", 0.0388, 0.1761, 0.5]], "relaxed_in": "LDA", "starting_structure": "a measured one from the Crystallography Open Database", "before_relaxation": {"space_group": "P4/mbm", "cell": {"a": 7.203, "c": 4.101}, "sites": [["Ce", "4g", 0.1855, 0.6855, 0], ["B", "4e", 0, 0, 0.202], ["B", "4h", 0.412, 0.912, 0.5], ["B", "8j", 0.0388, 0.1745, 0.5]]}}, "values": {"volume_Å3_per_atom": 10.06, "density_g_per_cm3": 6.05, "formation_energy_eV_per_atom": -0.618, "band_gap_eV": 0.0, "magnetic_order": "none"}, "measured": ["Measured at an unlisted temperature: a = 7.203 Å and c = 4.101 Å (Zeitschrift für Naturforschung B 62, 896, 2007; COD 7209492). The relaxed volume is 5.4% smaller. In the measured cell, the relaxed fractional coordinates put every atom within 0.02 Å of its measured place."], "notes_on_the_results": {"notes": ["Relaxed CeB₄: space group P4/mbm, 20 atoms in the primitive cell, 10.06 Å³ per atom, 6.05 g/cm³", "Neighbours: Ce has 18 B at 2.71 to 3.02 Å and 5 Ce (4 at 3.65 and 1 at 3.74 Å). B1 has 5 B (1 at 1.63 and 4 at 1.75 Å) and 4 Ce at 2.71 Å. B2 has 3 B (2 at 1.71 and 1 at 1.76 Å) and 6 Ce (4 at 2.88 and 2 at 3.02 Å). B3 has 5 B (1 at 1.71, 2 at 1.75 and 2 at 1.81 Å) and 4 Ce (2 at 2.74 and 2 at 2.79 Å).", "Formation energy: −0.618 eV per atom, from fcc Ce (space group Fm-3m) and α-rhombohedral B (space group R-3m).", "Magnetism: no moments. No lower state came from starting with parallel or opposed spins.", "Band gap (LDA): none, so it is a metal. The density of states at the Fermi level, averaged over about 0.1 eV, is 0.61 per eV per atom."]}, "run_times": {"this_calculation": ["LDA single point, 8 runs (20 atoms): from 4 s (160 k-points, light settings) to 56 s (160 k-points, spin-polarised, light settings) on 4 vCPUs (AMD EPYC), summing to 2.5 min.", "LDA single point, 3 runs (40 atoms, 96 k-points, spin-polarised, light settings): 14 to 39 s each on 16 vCPUs, summing to 82 s.", "LDA relaxation (20 atoms, 180 k-points, 6 steps): 10 s on 16 vCPUs (AMD EPYC).", "LDA single point with band energies (20 atoms, 216 k-points, bands at 115 k-points): 5 s on 16 vCPUs (AMD EPYC).", "Together these used 36 vCPU-minutes."]}}